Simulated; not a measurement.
{"formula": "Ba3PtAs", "space_group": "P2_1/c", "property": "Bader charges", "method": {"name": "r²SCAN+rVV10, with Bader's analysis of the density", "program": "our DFT code", "known_error": "In our tests on over 100 crystals, our DFT code's and VASP's mean charges of an element differed by 0.01 e in the median, and by about 0.3 e at most, in perchlorates, where our DFT code's match a calculation with all the electrons."}, "notes": ["Sites are numbered by element in the order of the structure's list, and are given only where an element's atoms differ by 0.05 e or more.", "A Bader charge is not an oxidation state: in a salt it's usually smaller, and in an alloy it also counts how the atoms share the space.", "Our own script averages the atoms' charges, and gives any maximum of the density on a bond between two like atoms of a non-metal or metalloid to those atoms.", "Electrons between the atoms, as in an electride, count as an atom's unless the density has a maximum there.", "The values leave out spin–orbit coupling."], "caution": "The crystal's structure or ground state is in some doubt; see the notes after the results.", "structure": {"cell": {"a": 9.461, "b": 8.46, "c": 8.965, "beta": 99.06}, "sites": [["Ba", "4e", 0.0644, 0.0052, 0.2132], ["Ba", "4e", 0.2849, 0.128, 0.5908], ["Ba", "4e", 0.3679, 0.7025, 0.4829], ["Pt", "4e", 0.055, 0.6827, 0.0143], ["As", "4e", 0.4179, 0.0564, 0.269]], "relaxed_in": "r²SCAN+rVV10", "starting_structure": "a calculated one from the Alexandria database"}, "values": {"mean_charges_e": {"Ba": 1.15, "Pt": -1.6, "As": -1.85}, "charges_of_unlike_sites_e": {"Ba1": 1.1, "Ba2": 1.14, "Ba3": 1.21}, "mean_basin_volumes_Å3": {"Ba": 31.2, "Pt": 40.0, "As": 43.4}}, "ground_state": {"method": "r²SCAN+rVV10", "program": "our DFT code", "energy_above_hull_meV_per_atom": 43, "magnetic_order": "ferromagnetic", "kind_of_order_is_decided_in_this_method": false}, "notes_on_the_results": {"notes": ["The remaining notes are on the crystal's structure and ground state.", "The magnetic order is undecided, since a rougher run with opposed spins, which are slight within the atomic spheres, ended near or below parallel spins and wasn't followed up. DFT often gives a metal weak moments that the real one lacks, so this one's may not be real."]}, "run_times": {"this_property": ["Our DFT code, r²SCAN+rVV10 single point with Bader charges (20 atoms, 126 k-points, spin-polarised): 3.0 min on 16 vCPUs (Intel Xeon)."]}}